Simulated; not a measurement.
{"property": "binding energies and charge levels of a defect pair", "host": "monoclinic ZrO₂", "formula": "ZrO2", "space_group": "P2_1/c", "defect": "F on a site of O next to an interstitial H", "symbol": "F_O–H_i", "method": "The defects' values and the gaps are calculated by DFT, and not measured. The main ones are the hybrid HSE06's, with PBE0's and r²SCAN's beside them where those were obtained. The program is the DFT code, a plane-wave PAW code, at 420 eV, with one mean-value k-point in each supercell. In every functional the cell is held at r²SCAN's lattice, and the host's sites and the distances between them are r²SCAN's. At each charge r²SCAN relaxed many starts in the small cell (sites, bonds made or broken, spins and random moves), and the best of those in the main cell. HSE06 then relaxed the best few at the charges that might be stable, with further starts where a carrier might settle on one atom. PBE0, whose gap is wider, relaxed HSE06's lowest states again. Charged cells have Kumagai and Oba's correction (Phys. Rev. B 89, 195205), by our own code, with the static permittivity. Band edges are the perfect crystal's in the same functional, a hybrid's from a coarse mesh plus r²SCAN's change to a fine one, and they aren't shifted to the measured gap. As a check of the size, r²SCAN's lowest structures were relaxed again in the large cell. There is no spin–orbit coupling, dispersion term or vibrational energy. Each run's spin is collinear and fixed. Open shells with no net spin were tried only on dangling bonds in a covalent crystal, or where some moments had turned over by themselves. Holes on separate anions were mostly tried only with parallel spins, so their net spin is undecided.", "known_error": "Against 60 measured levels of pairs, most of them in Si and none a deep one in an oxide, this method's HSE06 missed by 0.09 eV on average and by at most 0.42, so close levels or spins may be in the wrong order, and 14 of the 60 came out metastable or at or beyond a band's edge. Against 18 measured binding energies HSE06 missed by 0.21 eV on average and by at most 0.74, nearly always binding too strongly. Other functionals' values weren't checked against measurements. Levels in wide-gap oxides and nitrides are probably less sure, since they move with the share of exact exchange. The large cell moved about 95% of r²SCAN's levels and bindings by 0.09 eV or less, though it tends to move a layered host's further. Searching 61 defects again, with three times the random moves, found a lower state in HSE06 for 5 of them, by 0.2 to 0.5 eV, and at 7 of 183 stable charges.", "definitions": "The two parts are nearest neighbours of their kinds of site, and an interstitial lies beside its partner or on an atom beside it. A binding energy is the separate parts' energy less the pair's, so it's positive where they attract. At a fixed charge the parts share it in the cheapest way that their counted states allow, which may leave a hole (h⁺) or an electron (e⁻) to the crystal. At a given Fermi level each has its own stable charge, and electrons come and go at that level. A neutral defect is the lowest of its neutral state and its charged ones with their carriers given to the crystal, at the band's edge or self-trapped. Each charge has the lowest sites, shape and spin that were found for it, so a level may join states on unlike sites. Levels are thermodynamic. Stable charges, structures and unlabelled values are HSE06's. A level at or just beyond an edge is of a localised state, and may lie inside the real gap, above all where HSE06's is too narrow. Another functional's values are for the same charges, from its own valence band, and may lie outside its own gap. They're left out where no such state was obtained in it, or its lowest isn't counted. A state isn't counted if a carrier has over 30% of its weight spread on the far half of the atoms, so shallow, hydrogen-like levels are missing, and such a donor or acceptor shows as charged across the gap. Nor is one in which the host breaks down at an extreme charge, by joining its anions with more holes than the parts bring or by further atoms leaving their sites, though most that have a milder charge's shape do count, as do most pairs with v_O at +2. Such states weren't searched in full. A state's energy is its cell's less the perfect cell's, with its electrons exchanged at the valence band's top and no reservoir for its atoms. Its nearest atoms are in Å from its middle. An atom's moment is the spin in its share of the cell, which can be a neighbour's dangling bond's. A small v is a vacancy.", "band_gap_eV": {"HSE06": 5.21, "PBE0": 5.97, "r2SCAN": 4.16}, "binding_energies": {"at_fixed_charge": [{"reaction": "F_O(+1) + H_i(+1) → F_O–H_i(+2)", "binding_eV": {"HSE06": -0.11, "PBE0": -0.11, "r2SCAN": -0.11, "r2SCAN_in_the_large_cell": -0.1}}, {"reaction": "F_O(+1) + H_i(-1) → F_O–H_i(0)", "binding_eV": {"HSE06": 0.35, "PBE0": 0.36, "r2SCAN": 0.38, "r2SCAN_in_the_large_cell": 0.37}}], "by_fermi_level_in_HSE06": [{"fermi_level": "the host's own trapped hole's", "reaction": "F_O(+1) + H_i(+1) → F_O–H_i(+2)", "binding_eV": {"HSE06": -0.11}}, {"fermi_level": "mid-gap", "reaction": "F_O(+1) + H_i(+1) → F_O–H_i(+2)", "binding_eV": {"HSE06": -0.11}}, {"fermi_level": "the conduction band's bottom", "reaction": "F_O(0) + H_i(-1) → F_O–H_i(0) + e⁻", "binding_eV": {"HSE06": 0.21}}], "between_neutral_defects_in_HSE06": {"binding_eV": {"HSE06": 2.43}, "with_their_carriers_in_the_crystal": []}}, "stable_charges_in_HSE06": [2, 0], "charge_transition_levels": [{"transition": "(+2/0)", "above_valence_band_eV": {"HSE06": 3.77, "PBE0": 4.15, "r2SCAN": 2.99, "r2SCAN_in_the_large_cell": 2.99}, "below_conduction_band_in_HSE06_eV": 1.44}], "levels_of_metastable_charges_between": [{"transition": "(+2/+1)", "above_valence_band_eV": {"HSE06": 4.84, "r2SCAN": 4.07}, "below_conduction_band_in_HSE06_eV": 0.37}, {"transition": "(+1/0)", "above_valence_band_eV": {"HSE06": 2.7, "r2SCAN": 1.91}, "below_conduction_band_in_HSE06_eV": 2.51}], "levels_at_or_just_beyond_an_edge_in_HSE06": [{"transition": "(0/-2)", "above_valence_band_eV": {"HSE06": 5.29, "PBE0": 5.69, "r2SCAN": 4.52, "r2SCAN_in_the_large_cell": 4.53}, "below_conduction_band_in_HSE06_eV": -0.08, "below_conduction_band_in_PBE0_eV": 0.28}], "parts_alone": {"F_O": {"stable_charges_in_HSE06": [1, 0], "charge_transition_levels": [{"transition": "(+1/0)", "above_valence_band_eV": {"HSE06": 5.07, "PBE0": 5.48}, "below_conduction_band_in_HSE06_eV": 0.14}]}, "H_i": {"stable_charges_in_HSE06": [1, -1], "charge_transition_levels": [{"transition": "(+1/-1)", "above_valence_band_eV": {"HSE06": 4.0, "PBE0": 4.39, "r2SCAN": 3.23, "r2SCAN_in_the_large_cell": 3.23}, "below_conduction_band_in_HSE06_eV": 1.21}], "levels_of_metastable_charges_between": [{"transition": "(+1/0)", "above_valence_band_eV": {"HSE06": 5.01}, "below_conduction_band_in_HSE06_eV": 0.2}, {"transition": "(0/-1)", "above_valence_band_eV": {"HSE06": 2.99}, "below_conduction_band_in_HSE06_eV": 2.22}]}}, "states": [{"method": "HSE06", "charge": 2, "stable_for_fermi_levels_eV": [0.0, 3.77], "net_spin_μB": 0, "structure": "One H lies between the sites, with 1 O at 0.97 Å. One F lies on a 3-fold site of O, with 3 Zr at 2.18 to 2.29 Å and 5 O at 2.49 to 2.79 Å. Those two atoms are 3.15 Å apart.", "energy_eV": {"HSE06": -262.942}, "of_which_Kumagai_Oba_correction_eV": 0.325, "nearest_atoms": ["H 0.23 0.44 1.49", "F -0.23 -0.44 -1.49", "O -0.13 1.20 1.99", "O -0.71 -1.19 1.06", "Zr 1.56 0.76 -1.24", "Zr -1.56 -2.03 -0.73", "Zr -1.08 0.29 -3.50", "O 1.65 -0.87 2.80", "Zr -2.09 0.18 1.84", "O -2.51 -0.89 -2.41", "O 0.66 1.34 -3.09", "O 2.09 -0.76 0.17", "Zr 0.58 0.64 4.09", "O 0.26 2.15 -0.50", "Zr 1.07 2.95 1.36", "O -1.17 -0.43 3.70", "O 2.07 1.82 3.04", "O 0.13 -1.24 -4.13", "O 0.21 -3.02 -0.50", "Zr 0.99 -2.38 1.41", "O 2.61 1.76 0.41", "O 2.53 -0.85 -2.45", "O -2.13 1.79 -2.20"], "next_state_found": {"method": "HSE06", "higher_by_eV": {"HSE06": 0.06}, "net_spin_μB": 0, "structure": "One H lies between the sites, with 1 O at 0.97 Å. One F lies on a 3-fold site of O, with 3 Zr at 2.17 to 2.30 Å and 6 O at 2.50 to 2.80 Å. Those two atoms are 2.92 Å apart."}}, {"method": "HSE06", "charge": 1, "stable_for_fermi_levels_eV": null, "net_spin_μB": 1, "structure": "One F lies on a 3-fold site of O, with 3 Zr at 2.21 to 2.29 Å, 1 H at 2.31 Å and 6 O at 2.49 to 2.79 Å. One H lies between the sites, with 1 O at 0.96 Å. Those two atoms are 2.31 Å apart. Its largest moments, in μB, are 0.40 on Zr.", "energy_eV": {"HSE06": -258.102}, "of_which_Kumagai_Oba_correction_eV": 0.103}, {"method": "HSE06", "charge": 0, "stable_for_fermi_levels_eV": [3.77, 5.21], "net_spin_μB": 0, "structure": "One F lies 0.47 Å from a 3-fold site of O, with 1 H at 2.15 Å, 3 Zr at 2.17 to 2.31 Å and 5 O at 2.55 to 2.67 Å. One H lies between the sites, with 2 Zr at 2.01 to 2.10 Å, 1 F at 2.15 Å and 3 O at 2.17 to 2.27 Å. Those two atoms are 2.15 Å apart.", "energy_eV": {"HSE06": -255.407}, "of_which_Kumagai_Oba_correction_eV": 0, "nearest_atoms": ["F -0.72 -0.39 0.70", "H 0.72 0.39 -0.70", "Zr 0.82 -1.58 -0.35", "Zr 1.19 0.55 -2.75", "O 2.57 -0.59 -1.25", "Zr -2.25 1.06 0.21", "O 1.94 2.11 -1.46", "O 0.09 -1.13 -2.26", "Zr 0.36 0.59 2.50", "Zr 2.95 0.98 0.18", "O 1.79 -0.54 1.41", "O -1.36 1.66 2.07", "O -0.87 -0.90 3.20", "O -0.93 -2.72 -0.55", "O 1.41 2.12 1.20", "O -0.96 2.45 -0.51", "O -3.27 -0.55 1.46", "O -2.80 -0.47 -1.18", "O -0.53 1.64 -3.10"], "next_state_found": {"method": "HSE06", "higher_by_eV": {"HSE06": 0.07}, "net_spin_μB": 0, "structure": "One F lies on a 3-fold site of O, with 3 Zr at 2.15 to 2.37 Å and 5 O at 2.50 to 2.78 Å. One H lies between the sites, with 2 Zr at 1.97 to 2.01 Å and 4 O at 2.15 to 2.26 Å. Those two atoms are 4.08 Å apart."}}, {"method": "HSE06", "charge": -1, "stable_for_fermi_levels_eV": null, "net_spin_μB": 1, "structure": "One H lies between the sites, with 3 Zr at 2.10 to 2.18 Å, 1 F at 2.14 Å and 2 O at 2.32 to 2.52 Å. One F lies between the sites, with 1 H at 2.14 Å, 3 Zr at 2.22 to 2.37 Å and 5 O at 2.35 to 2.73 Å. A 3-fold site of O is empty, 0.72 Å from the H and 1.45 Å from the F. Those two atoms are 2.14 Å apart. Its largest moments, in μB, are 0.49 on Zr and 0.10 on Zr.", "energy_eV": {"HSE06": -250.112}, "of_which_Kumagai_Oba_correction_eV": 0.057}, {"method": "HSE06", "charge": -2, "stable_for_fermi_levels_eV": null, "net_spin_μB": 0, "structure": "One F lies between the sites, with 3 Zr at 2.09 to 2.47 Å, 1 H at 2.16 Å and 5 O at 2.31 to 2.56 Å. One H lies between the sites, with 3 Zr at 1.99 to 2.19 Å, 1 F at 2.16 Å and 1 O at 2.37 Å. A 4-fold site of O is empty, 1.69 Å from the F and 0.74 Å from the H. Those two atoms are 2.16 Å apart.", "energy_eV": {"HSE06": -244.824}, "of_which_Kumagai_Oba_correction_eV": 0.27}, {"method": "HSE06", "charge": -3, "stable_for_fermi_levels_eV": null, "net_spin_μB": 1, "structure": "One F lies between the sites, with 4 Zr at 2.12 to 2.75 Å, 1 H at 2.16 Å and 5 O at 2.36 to 2.64 Å. One H lies between the sites, with 3 Zr at 1.97 to 2.16 Å, 1 F at 2.16 Å and 2 O at 2.32 to 2.33 Å. A 4-fold site of O is empty, 1.51 Å from the F and 1.03 Å from the H. Those two atoms are 2.16 Å apart. Its largest moments, in μB, are 0.27 on Zr, 0.13 on Zr, 0.11 on Zr and 0.10 on Zr.", "energy_eV": {"HSE06": -239.555}, "of_which_Kumagai_Oba_correction_eV": 0.602}, {"method": "HSE06", "charge": -4, "stable_for_fermi_levels_eV": null, "net_spin_μB": 0, "structure": "One F lies between the sites, with 4 Zr at 2.12 to 2.76 Å, 1 H at 2.15 Å and 5 O at 2.38 to 2.64 Å. One H lies between the sites, with 3 Zr at 1.94 to 2.15 Å, 1 F at 2.15 Å and 2 O at 2.32 to 2.33 Å. A 4-fold site of O is empty, 1.51 Å from the F and 1.05 Å from the H. Those two atoms are 2.15 Å apart.", "energy_eV": {"HSE06": -234.17}, "of_which_Kumagai_Oba_correction_eV": 1.096}, {"method": "HSE06", "charge": -5, "stable_for_fermi_levels_eV": null, "net_spin_μB": 1, "structure": "One F lies between the sites, with 3 Zr at 2.17 to 2.75 Å and 7 O at 2.32 to 2.78 Å. One H lies between the sites, with 3 Zr at 1.94 to 2.05 Å. A 4-fold site of O is empty, 4.34 Å from the F and 1.02 Å from the H. Those two atoms are 4.21 Å apart. Of the host's other atoms, these have drawn together: O–Zr from 3.75 to 2.89 Å. Its largest moments, in μB, are 0.26 on Zr and 0.21 on Zr.", "energy_eV": {"HSE06": -227.772}, "of_which_Kumagai_Oba_correction_eV": 1.713}], "search": {"charges_tried": [-6, -5, -4, -3, -2, -1, 0, 1, 2], "r2SCAN_relaxations_in_the_small_cell": 601, "r2SCAN_relaxations_in_the_main_cell": 57, "HSE06_relaxations": 29}, "host_crystal": {"lattice": "relaxed in r²SCAN", "primitive_cell_Å": ["5.1540 0.0000 -0.0098", "0.0000 5.2256 0.0000", "-0.8618 0.0000 5.2606"], "atoms_Å": ["Zr 0.9036 0.2201 1.5249", "Zr 3.3885 5.0055 3.7259", "Zr 3.8195 2.8328 1.0956", "Zr 0.4727 2.3927 4.1552", "O -0.1904 3.8812 2.7459", "O 4.4826 1.3444 2.5049", "O 4.0516 1.2684 5.1352", "O 0.2405 3.9572 0.1156", "O 1.6574 0.8734 3.4432", "O 2.6348 4.3522 1.8076", "O 2.2039 3.4861 4.4379", "O 2.0883 1.7394 0.8129"], "static_permittivity_in_r2SCAN_xx_yy_zz": [22.5, 21.0, 16.8], "supercells": {"small": {"atoms": 72, "nearest_image_Å": 9.6}, "main": {"atoms": 144, "nearest_image_Å": 12.5, "matrix": [[-1, -2, -1], [1, -2, 1], [-2, 1, 1]], "k_point": [0.23, -0.23, 0.208]}, "large": {"atoms": 288, "nearest_image_Å": 16}}}, "notes_on_the_results": {"notes_with_values_in_HSE06_unless_they_name_another_method": ["In HSE06 the host traps a hole by itself, 0.17 eV from the band's edge, so a further one that a defect holds no more than 0.05 eV deeper isn't counted."]}, "run_times": ["search of many r²SCAN relaxations, four at a time, in the small cell, 13 runs (72 to 73 atoms): 676 to 1,784 s each on 16 vCPUs (AMD EPYC).", "r²SCAN relaxation, in the main cell, 58 runs: 39 to 578 s each on 8 vCPUs (AMD EPYC, Intel Xeon).", "HSE06 band edges, in the primitive cell (12 atoms): 15 s on 32 vCPUs (AMD EPYC).", "r²SCAN band edges, in the primitive cell, 2 runs (12 atoms): 4 to 33 s each on 32 vCPUs (AMD EPYC).", "HSE06 relaxation, in the main cell, 30 runs: 6 to 21 s each on one H100.", "r²SCAN relaxation, in the large cell, 7 runs: 4 to 11 s each on one H100.", "PBE0 relaxation, in the main cell, 7 runs: 5 to 14 s each on one H100.", "PBE0 band edges, in the primitive cell (12 atoms): 13 s on 32 vCPUs (AMD EPYC)."]}